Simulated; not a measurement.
{"formula": "SrZnTi2O6", "space_group": "C2/c", "property": "effective masses", "method": {"name": "r²SCAN without spin–orbit coupling or phonons, as the bare bands' conductivity masses, averaged over each edge's carriers at 300 K", "program": "The DFT code and BoltzTraP2 26.3.1"}, "notes": ["A carrier's mass is the harmonic mean over directions.", "The distance to the next band is the least at one k-point, among the states within 0.1 eV of the edge.", "Values are capped at 50 mₑ. A heavier mass is only rough, and the interpolation's noise can make it far too light.", "Coordinates of k are in the reciprocal axes of the conventional cell.", "The remaining notes are on the crystal's structure and ground state.", "In a wide-gap oxide of Ti, V, Nb, Ta, Mo or W, the gap in r²SCAN is typically 0 to 15% below the measured edge of absorption, by our tests."], "caution": "Some of these results are doubtful; see the notes after them.", "values": {"electron_mass_mₑ": 4.4, "electron_masses_by_direction_mₑ": {"at 16° from [10−1]": 2.0, "at 7° from [101]": 6.0, "along b": "over 50"}, "electron_density_of_states_mass_mₑ": 11, "effective_density_of_conduction_states_at_300_K_per_cm3": 8.6e+20, "conduction_bottom_at": "near k = (0.11, 1, 0.14)", "distance_to_the_next_conduction_band_eV": 0.23, "hole_mass_mₑ": 2.9, "hole_masses_by_direction_mₑ": {"at 3° from the normal to the bc plane": 1.5, "along b": 3.9, "at 3° from c": 7.6}, "hole_density_of_states_mass_mₑ": 3.2, "effective_density_of_valence_states_at_300_K_per_cm3": 1.4e+20, "valence_top_at": "zone-boundary point k = (0, 1, 0)", "distance_to_the_next_valence_band_eV": 0.19}, "structure": {"cell": {"a": 9.247, "b": 11.028, "c": 6.262, "beta": 114.74}, "sites": [["Sr", "4e", 0, 0.1061, 0.25], ["Zn", "4e", 0, 0.7973, 0.25], ["Ti", "8f", 0.146, 0.4212, 0.1734], ["O", "8f", 0.0958, 0.2713, 0.06], ["O", "8f", 0.1181, 0.4558, 0.4535], ["O", "8f", 0.1379, 0.0808, 0.6889]], "relaxed_in": "r²SCAN", "starting_structure": "a calculated one from the Alexandria database"}, "ground_state": {"method": "r²SCAN", "program": "dft", "energy_above_hull_meV_per_atom": 69, "magnetic_order": "none"}, "notes_on_the_results": {"notes": ["Electrons, whose edge lies at a point near k = (0.11, 1, 0.14): 2.01 mₑ at 16° from [10−1], 6.02 at 7° from [101] and 95 along b, with a harmonic mean of 4.45. Their density-of-states mass, with all bands and valleys, is 10.6 mₑ. At the edge's own wavevector, the next band lies 0.51 eV higher. Among the states within 0.1 eV of the edge, that vertical distance falls to about 0.23 eV."], "on_the_method": {"known_error": "We have no test on bands as narrow as its electrons', whose masses depend strongly on the functional, and whose real carriers often hop as small polarons, while in our tests the holes' masses of nine semiconductors were 13% off HSE06's."}}, "run_times": {"this_property": ["r²SCAN single point with band energies, 5 runs (20 atoms, 36 k-points): from 11 s (bands at 54 k-points) to 30 s (bands at 320 k-points) on 16 vCPUs (AMD EPYC), summing to 1.8 min.", "r²SCAN single point with band energies (20 atoms, 36 k-points, bands at 1 k-point): 13 s on 4 vCPUs (AMD EPYC).", "BoltzTraP2, band interpolation and Boltzmann transport (20 atoms, 7 bands, 570 irreducible k-points): 6 s on 4 vCPUs (AMD EPYC).", "Together these used 31 vCPU-minutes."]}}